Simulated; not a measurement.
{"formula": "LaAl2", "space_group": "Fd-3m", "property": "relaxed structure and ground state", "method": {"name": "r²SCAN+D3", "program": "dft", "in_general": "The crystal is relaxed with density functional theory in a plane-wave PAW code, using r²SCAN+D3, with spin. That is r²SCAN, a meta-GGA functional, with the D3(BJ) correction for dispersion forces. DFT starts from a learned potential's guess (PET-MAD or PET-OMat) where that lies near the starting structure, and from the starting structure too where the guess goes far. A few collinear magnetic orders are tried wherever a moment survives, and the relaxation keeps the starting symmetry unless such an order lowers it. All this is at 0 K, for perfectly ordered crystals, without zero-point energy, spin–orbit coupling or a Hubbard U. D3 adds an attraction between pairs of atoms, whose strength goes by their elements and their numbers of neighbours. It is used with Becke–Johnson damping and without its three-body term. D4 has one, but its pair terms differ too, since they depend on charges and have other fitted numbers. In the binding between layers, chains or molecules, that difference outweighed the triples in about half of 38 crystals that we compared. For some elements the pairs' strength can change abruptly with the number of neighbours, which put steps of up to 75 meV per atom in the energies of their measured crystals as we scaled the cells. Such steps turned up with Cr, Mn, Fe, Co, Ni, Ge, Mo, Tc, Ru, Pd, In, Sn, W, Re, Tl and Pb, though seldom with some of them."}, "structure": {"origin_choice": 2, "cell": {"a": 8.084}, "sites": [["La", "8a", 0.125, 0.125, 0.125], ["Al", "16d", 0.5, 0.5, 0.5]], "relaxed_in": "r²SCAN+D3", "starting_structure": "a calculated one from the Materials Project", "before_relaxation": {"space_group": "Fd-3m", "origin_choice": 2, "cell": {"a": 8.129}, "sites": [["La", "8a", 0.125, 0.125, 0.125], ["Al", "16d", 0.5, 0.5, 0.5]]}}, "values": {"volume_Å3_per_atom": 22.01, "density_g_per_cm3": 4.85, "formation_energy_eV_per_atom": -0.542, "band_gap_eV": 0.0, "magnetic_order": "none"}, "notes_on_the_results": {"notes": ["Relaxed LaAl₂: space group Fd-3m, 6 atoms in the primitive cell, 22.01 Å³ per atom, 4.85 g/cm³", "Neighbours: La has 12 Al at 3.35 Å and 4 La at 3.50 Å. Al has 6 Al at 2.86 Å and 6 La at 3.35 Å [icosahedron].", "Formation energy: −0.542 eV per atom, from double hcp La (space group P6_3/mmc) and fcc Al (space group Fm-3m).", "Magnetism: no moments. No lower state came from starting with parallel or opposed spins.", "Band gap (r²SCAN+D3): none, so it is a metal. The density of states at the Fermi level, averaged over about 0.1 eV, is 0.60 per eV per atom."]}, "run_times": {"this_calculation": ["r²SCAN+D3 single point, 10 runs: from 3 s (6 atoms, 6×6×6 k-mesh, light settings) to 10 s (12 atoms, 108 k-points, spin-polarised, light settings) on 4 vCPUs, summing to 68 s.", "r²SCAN+D3 relaxation (6 atoms, 7×7×7 k-mesh, 4 steps): 6 s on 4 vCPUs (Intel Xeon).", "r²SCAN+D3 single point with band energies (6 atoms, 7×7×7 k-mesh, bands at 72 k-points): 6 s on 4 vCPUs (Intel Xeon).", "s-dftd3, D3 dispersion energies at several volumes (6 atoms): 1 s on 4 vCPUs (AMD EPYC).", "Together these used 5.4 vCPU-minutes."]}}